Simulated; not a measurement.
{"formula": "KVP2O7", "space_group": "P2_1/c", "property": "magnetic ground state among collinear orders", "method": {"name": "r²SCAN+U (U = 1 eV on V)", "program": "dft", "known_error": "On oxides and halides with a U in our tests, it told rightly whether a magnet has a net moment or is an antiferromagnet in 158 of 184, missed measured ordered moments by 0.3 μB on average, and gave an order to 10 of 11 that really have none. Its competing phases and elements may have used one too. Put on one zero, their energies agreed within 0.13 meV per atom in nine of ten, but about one magnetic run in fifty ended in another state."}, "notes": ["The moments are spins alone, and a site's is that within a sphere whose radius is about 0.4 of its atom's shortest bond.", "In our tests on oxides, the gap in r²SCAN with a U missed measured ones by 0.5 eV on average, and was about as often too wide as too narrow."], "caution": "Some of these results are doubtful; see the notes after them.", "structure": {"cell": {"a": 7.369, "b": 10.094, "c": 8.204, "beta": 106.66}, "sites": [["K", "4e", 0.1746, 0.1755, 0.0527], ["V", "4e", 0.2355, 0.5998, 0.2622], ["P", "4e", 0.1366, 0.5977, 0.8316], ["P", "4e", 0.445, 0.6384, 0.6928], ["O", "4e", 0.0058, 0.0029, 0.2204], ["O", "4e", 0.0846, 0.7367, 0.7583], ["O", "4e", 0.1426, 0.592, 0.0157], ["O", "4e", 0.3191, 0.607, 0.5157], ["O", "4e", 0.346, 0.5639, 0.8201], ["O", "4e", 0.3581, 0.0784, 0.7701], ["O", "4e", 0.4597, 0.7161, 0.2416]], "relaxed_in": "r²SCAN+U (U = 1 eV on V)", "starting_structure": "a measured one from the Crystallography Open Database"}, "values": {"magnetic_order": "ferromagnetic", "kind_of_order_is_decided_in_this_method": false, "net_moment_μB_per_formula_unit": 2.0, "magnetisation_T": 0.16, "site_moments_μB": {"V": 1.53}, "list_of_orders": [{"order": "parallel spins", "energy_meV_per_magnetic_atom": 0}, {"order": "spins opposed in all of the V–V pairs at 5.07 Å and none at 5.10 Å", "energy_meV_per_magnetic_atom": 0.4}, {"order": "spins opposed in none of the V–V pairs at 5.07 Å and 1/3 at 5.10 Å", "energy_meV_per_magnetic_atom": 0.8}, {"order": "spins opposed in none of the V–V pairs at 5.07 Å and all at 5.10 Å", "energy_meV_per_magnetic_atom": 1.1}]}, "ground_state": {"method": "r²SCAN+U", "program": "dft", "energy_above_hull_meV_per_atom": 0}, "notes_on_the_results": {"notes": ["By their coarse meshes of k-points, the list's energies can be several meV off.", "The magnetic order is undecided, since the lowest states are too close to rank with confidence. One of them has opposed spins and no net moment, and the values are for another.", "This is the lowest state found from 14 collinear starts. The list's distances and energies, per V, are from rougher runs with fewer k-points, on the structure relaxed from parallel spins. With the full k-points, and relaxed only where that promised a gain, the best other state lies 0.4 meV per V higher. The gap depends on the order: in r²SCAN+U and on the same k-points, another state, with opposed spins and no net moment, has a gap that is 0.06 eV wider. In the rougher runs, an opposed order at +1.7 meV per V has a gap in r²SCAN+U that is 0.24 eV wider than parallel spins'. The list leaves out further states, from +1.2 up.", "The electrons with a U may settle in several states, and this is the lowest that a search found in this cell."]}}